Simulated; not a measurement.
{"material": "amorphous Ti₀.₇Hf₀.₃O₂ on Si", "family": "amorphous insulators on silicon, germanium and other cubic channels", "design": {"channel": "Si", "host": "Ti", "guest": "Hf", "share": 0.3, "nitrogen": 0}, "what": "one periodic stack of amorphous Ti₀.₇Hf₀.₃O₂ and Si(001), with two interfaces", "formula": "Hf11Ti26O90Si88", "method": "A stack is periodic, with two abrupt interfaces on Si(001), and has no native oxide, interlayer, hydrogen or fixed charge. The insulator has just enough extra anions to take the electrons of the faces' cut bonds. The insulator was melted and quenched between the faces by the learned potential PET-MAD, with every mass set to 25 u, under restraints that keep the channel whole, its back bonds free of anions, the anions apart and the film unpolarised. Then r²SCAN relaxed it for up to about eight steps at one k-point, with the channel's inner planes held, and lined up the two sides by the potentials at their atoms. The insulator's edges are medians over 6 cells of the glass alone, which PET-MAD quenched and r²SCAN relaxed. They are from PBE0 with 1/ε∞ of exact exchange, in one snapshot of PET-MAD's zero-point and 300 K vibrations. The channel's edges are HSE06's at r²SCAN's lattice, with the valence edge raised as spin–orbit coupling raises r²SCAN's. The code is our DFT code, but for the channel's lattice and spin–orbit shift and the glass's ε∞, which are VASP's.", "check_against_measurements": {"summary": "This method failed its check, against internal photoemission from one group on 12 channels and photoemission from seven groups on silicon. Between channels, a change in the insulator's conduction edge over the channel's valence edge was 0.68 eV off (root mean square), where 0.5 was allowed and predicting no change gives 0.70. A change of insulator was 0.69 eV off for electrons, against 0.64, and 0.87 for holes, against 0.92. Without silica, both were about twice as far off as predicting no change. Against internal photoemission, the conduction edges of insulators other than silica lay 0.5 eV too low on silicon, on average, and 0.5 eV too high on germanium. Barriers for holes were 0.7 eV too high on average, and Al₂O₃'s and HfO₂'s on silicon 0.9 to 2.3 eV too high. Nine of the alloy channels weren't compared, SiGe among them. The channel's gap, which the barrier for electrons subtracts, is unchecked, as are the density, the permittivity and the bonds.", "properties": {}}, "caveats": ["The potential feels no long-range field, and it sets where the ions near the interface end up, and so the interface's dipole. Melting eight pairs again in r²SCAN moved their mean barriers by up to 0.7 eV, and the standard errors leave that out.", "A stack has a gap if r²SCAN gives it over 0.3 eV at its one k-point. The others are averaged in, and the mean is unsound if they are the majority.", "By our own rule, a cell is partly crystallised if its cations' strongest Bragg peak is over half a perfect crystal's. Glassy ones have 0.15 to 0.4 of it, and some lie between.", "The hybrid's gaps of these glasses can miss those of real films by about 2 eV either way. Silica's is 9.9 eV against a measured 8.9 (Afanas'ev and Stesmans, 2000)."], "against_photoemission": "This very pair wasn't compared. In the check's TiO₂ on Si, the barrier for holes is 1.13 eV above one group's measured value. This design may miss by another amount.", "this_stack": {"electron_barrier_ev": 0.328, "hole_barrier_ev": 3.47, "r2scan_gap_at_one_k_point_ev": 0.48}, "mean_of_all_stacks": {"electron_barrier_ev": 0.299, "hole_barrier_ev": 3.501, "percent_with_a_gap": 60.0}, "partly_crystallised": false, "strongest_bragg_peak_of_the_cations": 0.255, "mean_atom_of_the_channel_faces": {"bonds_to_insulator_anions": 2.0, "bonds_to_insulator_cations": 0.0, "bonds_along_the_face": 0.0, "share_with_under_four_bonds": 0.0}, "largest_force_left_ev_angstrom": 0.127, "quench_ps": 13.8, "structure_from_learned_potential": {"lattice_angstrom": [[10.88, 0.0, 0.0], [0.0, 10.88, 0.0], [0.0, 0.0, 30.686]], "sites_fractional": [["Si", 0.9716, 0.973, 0.4408], ["Si", 0.2694, 0.2566, 0.445], ["Si", 0.9716, 0.486, 0.4456], ["Si", 0.2738, 0.7727, 0.4428], ["Si", 0.487, 0.9786, 0.4384], ["Si", 0.7764, 0.2684, 0.4359], ["Si", 0.476, 0.467, 0.4523], ["Si", 0.7592, 0.7717, 0.4369], ["Si", 0.1253, 0.376, 0.4041], ["Si", 0.3758, 0.1245, 0.3978], ["Si", 0.1247, 0.8723, 0.3995], ["Si", 0.3775, 0.6171, 0.4041], ["Si", 0.6195, 0.3762, 0.4007], ["Si", 0.8813, 0.1228, 0.3952], ["Si", 0.6228, 0.8757, 0.3928], ["Si", 0.872, 0.6239, 0.3981], ["Si", 0.0067, 0.2536, 0.3549], ["Si", 0.2475, 0.9998, 0.3548], ["Si", 0.0004, 0.7481, 0.3547], ["Si", 0.2492, 0.4996, 0.3574], ["Si", 0.5008, 0.2502, 0.3546], ["Si", 0.7508, 0.0026, 0.3523], ["Si", 0.4955, 0.742, 0.3548], ["Si", 0.7452, 0.4991, 0.3549], ["Si", 0.125, 0.125, 0.3102], ["Si", 0.375, 0.375, 0.3102], ["Si", 0.125, 0.625, 0.3102], ["Si", 0.375, 0.875, 0.3102], ["Si", 0.625, 0.125, 0.3102], ["Si", 0.875, 0.375, 0.3102], ["Si", 0.625, 0.625, 0.3102], ["Si", 0.875, 0.875, 0.3102], ["Si", 0.0, 0.0, 0.2659], ["Si", 0.25, 0.25, 0.2659], ["Si", 0.0, 0.5, 0.2659], ["Si", 0.25, 0.75, 0.2659], ["Si", 0.5, 0.0, 0.2659], ["Si", 0.75, 0.25, 0.2659], ["Si", 0.5, 0.5, 0.2659], ["Si", 0.75, 0.75, 0.2659], ["Si", 0.125, 0.375, 0.2216], ["Si", 0.375, 0.125, 0.2216], ["Si", 0.125, 0.875, 0.2216], ["Si", 0.375, 0.625, 0.2216], ["Si", 0.625, 0.375, 0.2216], ["Si", 0.875, 0.125, 0.2216], ["Si", 0.625, 0.875, 0.2216], ["Si", 0.875, 0.625, 0.2216], ["Si", 0.0, 0.25, 0.1773], ["Si", 0.25, 0.0, 0.1773], ["Si", 0.0, 0.75, 0.1773], ["Si", 0.25, 0.5, 0.1773], ["Si", 0.5, 0.25, 0.1773], ["Si", 0.75, 0.0, 0.1773], ["Si", 0.5, 0.75, 0.1773], ["Si", 0.75, 0.5, 0.1773], ["Si", 0.125, 0.125, 0.133], ["Si", 0.375, 0.375, 0.133], ["Si", 0.125, 0.625, 0.133], ["Si", 0.375, 0.875, 0.133], ["Si", 0.625, 0.125, 0.133], ["Si", 0.875, 0.375, 0.133], ["Si", 0.625, 0.625, 0.133], ["Si", 0.875, 0.875, 0.133], ["Si", 0.0008, 0.9999, 0.0883], ["Si", 0.2493, 0.2492, 0.0875], ["Si", 0.0, 0.4998, 0.0876], ["Si", 0.2488, 0.7501, 0.0874], ["Si", 0.5015, 0.0001, 0.0882], ["Si", 0.7438, 0.2566, 0.0905], ["Si", 0.4977, 0.5033, 0.0876], ["Si", 0.7489, 0.7515, 0.0868], ["Si", 0.1201, 0.3672, 0.0425], ["Si", 0.3806, 0.1296, 0.0438], ["Si", 0.1246, 0.8777, 0.0422], ["Si", 0.3735, 0.6237, 0.0416], ["Si", 0.6246, 0.3817, 0.0438], ["Si", 0.8703, 0.1309, 0.0496], ["Si", 0.6228, 0.8747, 0.0417], ["Si", 0.8766, 0.6289, 0.0426], ["Si", 0.9609, 0.2699, 0.0007], ["Si", 0.2713, 0.9891, 0.001], ["Si", 0.0278, 0.7251, 0.9978], ["Si", 0.2297, 0.5065, 0.9993], ["Si", 0.5274, 0.2341, 0.9994], ["Si", 0.7369, 0.0262, 0.0036], ["Si", 0.4714, 0.7755, 0.9972], ["Si", 0.7666, 0.4886, 0.9993], ["O", 0.8365, 0.8516, 0.7342], ["O", 0.8913, 0.3529, 0.5612], ["O", 0.8984, 0.5943, 0.5915], ["O", 0.2315, 0.7443, 0.4926], ["Ti", 0.6223, 0.6923, 0.5331], ["O", 0.3084, 0.3587, 0.7555], ["O", 0.3512, 0.9751, 0.5332], ["O", 0.797, 0.0172, 0.5476], ["Hf", 0.8572, 0.3677, 0.7515], ["O", 0.2918, 0.173, 0.5806], ["O", 0.8678, 0.3823, 0.9875], ["O", 0.649, 0.433, 0.6205], ["O", 0.8189, 0.9961, 0.9604], ["O", 0.4639, 0.7384, 0.5371], ["Ti", 0.824, 0.0893, 0.6868], ["Ti", 0.0895, 0.8004, 0.897], ["O", 0.1424, 0.2283, 0.7921], ["Ti", 0.3127, 0.8136, 0.5399], ["Ti", 0.7998, 0.8285, 0.6204], ["Hf", 0.6416, 0.6507, 0.9082], ["Ti", 0.5717, 0.4186, 0.5581], ["O", 0.1373, 0.9358, 0.5549], ["Ti", 0.2016, 0.0603, 0.8987], ["O", 0.0073, 0.0157, 0.4894], ["Ti", 0.9647, 0.0012, 0.5476], ["O", 0.0017, 0.7559, 0.8467], ["O", 0.7941, 0.6986, 0.6622], ["O", 0.5975, 0.0191, 0.8154], ["O", 0.6336, 0.1296, 0.992], ["O", 0.5791, 0.2561, 0.8514], ["O", 0.0181, 0.5296, 0.8928], ["O", 0.3177, 0.0498, 0.8015], ["O", 0.2956, 0.3637, 0.6604], ["Ti", 0.2253, 0.0885, 0.5384], ["O", 0.8228, 0.2454, 0.7061], ["Ti", 0.126, 0.9692, 0.7023], ["O", 0.2197, 0.0578, 0.9575], ["O", 0.4696, 0.2172, 0.6474], ["O", 0.0082, 0.0132, 0.8042], ["Ti", 0.3023, 0.182, 0.7646], ["O", 0.3391, 0.1452, 0.8842], ["O", 0.5833, 0.2563, 0.5513], ["Hf", 0.6536, 0.1955, 0.7965], ["O", 0.8135, 0.0699, 0.8734], ["O", 0.9787, 0.1956, 0.9555], ["Hf", 0.1148, 0.4065, 0.6734], ["O", 0.9663, 0.4325, 0.8065], ["O", 0.108, 0.2402, 0.6391], ["O", 0.48, 0.2136, 0.7653], ["O", 0.7095, 0.0604, 0.7401], ["O", 0.0345, 0.9584, 0.9083], ["O", 0.9813, 0.5412, 0.4948], ["Ti", 0.6828, 0.9109, 0.7643], ["Ti", 0.961, 0.2506, 0.6056], ["O", 0.8529, 0.1542, 0.6295], ["Ti", 0.8794, 0.5067, 0.543], ["O", 0.2505, 0.1086, 0.7135], ["O", 0.7493, 0.5735, 0.8615], ["O", 0.7113, 0.5485, 0.9557], ["Hf", 0.6567, 0.1101, 0.5241], ["Ti", 0.7933, 0.6821, 0.7272], ["O", 0.5854, 0.0571, 0.9073], ["O", 0.776, 0.8814, 0.8133], ["O", 0.2258, 0.181, 0.4877], ["O", 0.1246, 0.5852, 0.6733], ["Hf", 0.8032, 0.5139, 0.6417], ["O", 0.8462, 0.2222, 0.7976], ["O", 0.5108, 0.4506, 0.6989], ["O", 0.9541, 0.8758, 0.5971], ["Ti", 0.4722, 0.3799, 0.6456], ["O", 0.5542, 0.0202, 0.483], ["Ti", 0.1709, 0.6948, 0.7146], ["O", 0.3671, 0.8806, 0.9855], ["Hf", 0.4513, 0.7014, 0.7576], ["Hf", 0.9137, 0.5804, 0.8417], ["O", 0.2029, 0.9975, 0.6431], ["Ti", 0.1801, 0.5106, 0.8986], ["Ti", 0.4357, 0.941, 0.8121], ["O", 0.8715, 0.3752, 0.4515], ["O", 0.3713, 0.3606, 0.4581], ["O", 0.7384, 0.2021, 0.4807], ["O", 0.0063, 0.7563, 0.9464], ["O", 0.2523, 0.4541, 0.9499], ["O", 0.1638, 0.5967, 0.7626], ["O", 0.225, 0.677, 0.8959], ["O", 0.3836, 0.8744, 0.4487], ["O", 0.0661, 0.1628, 0.8756], ["O", 0.0939, 0.8183, 0.6712], ["Ti", 0.0031, 0.1662, 0.8205], ["O", 0.4888, 0.2771, 0.9505], ["O", 0.3587, 0.7729, 0.8099], ["Ti", 0.3763, 0.7487, 0.8712], ["O", 0.5162, 0.7238, 0.9513], ["O", 0.864, 0.8716, 0.4502], ["O", 0.2372, 0.8979, 0.882], ["O", 0.6926, 0.7806, 0.5766], ["O", 0.1131, 0.8507, 0.7482], ["O", 0.7076, 0.5374, 0.5432], ["Ti", 0.4973, 0.1922, 0.8981], ["Ti", 0.1333, 0.8627, 0.6133], ["O", 0.4367, 0.4398, 0.5889], ["O", 0.6892, 0.7317, 0.4815], ["O", 0.5222, 0.4983, 0.5012], ["O", 0.9472, 0.4, 0.6429], ["O", 0.0434, 0.3755, 0.7307], ["O", 0.3351, 0.7159, 0.7095], ["O", 0.7155, 0.8158, 0.8982], ["O", 0.4689, 0.5362, 0.782], ["O", 0.8106, 0.5126, 0.71], ["O", 0.1298, 0.6168, 0.9927], ["Hf", 0.1551, 0.4271, 0.7869], ["O", 0.2217, 0.4465, 0.8473], ["Ti", 0.6808, 0.957, 0.8723], ["Ti", 0.4924, 0.3959, 0.7532], ["Ti", 0.9182, 0.0723, 0.9203], ["O", 0.2504, 0.762, 0.5937], ["O", 0.5038, 0.8883, 0.7592], ["O", 0.0369, 0.1441, 0.5626], ["O", 0.6415, 0.7162, 0.7448], ["Hf", 0.9535, 0.8457, 0.7887], ["O", 0.4811, 0.6275, 0.874], ["Hf", 0.2862, 0.175, 0.6449], ["O", 0.4843, 0.8795, 0.8667], ["O", 0.8925, 0.6595, 0.7772], ["O", 0.6665, 0.3656, 0.7677], ["O", 0.7512, 0.9511, 0.6532], ["O", 0.983, 0.0439, 0.7007]]}, "structure_after_r2scan": {"lattice_angstrom": [[10.88, 0.0, 0.0], [0.0, 10.88, 0.0], [0.0, 0.0, 30.686]], "sites_fractional": [["Si", 0.972, 0.9731, 0.4415], ["Si", 0.2705, 0.26, 0.4453], ["Si", 0.9699, 0.4862, 0.4462], ["Si", 0.2731, 0.7728, 0.4422], ["Si", 0.4848, 0.9787, 0.4387], ["Si", 0.777, 0.268, 0.4371], ["Si", 0.4755, 0.4691, 0.4526], ["Si", 0.7607, 0.7735, 0.4373], ["Si", 0.1248, 0.3775, 0.405], ["Si", 0.3752, 0.126, 0.3986], ["Si", 0.1241, 0.8734, 0.3998], ["Si", 0.3776, 0.6172, 0.4044], ["Si", 0.6195, 0.3758, 0.4022], ["Si", 0.8814, 0.1235, 0.3962], ["Si", 0.623, 0.8773, 0.3938], ["Si", 0.8718, 0.6242, 0.3988], ["Si", 0.0068, 0.2537, 0.3551], ["Si", 0.248, 0.0005, 0.3548], ["Si", 1.0, 0.7483, 0.3547], ["Si", 0.2492, 0.4993, 0.3572], ["Si", 0.501, 0.2506, 0.3549], ["Si", 0.7514, 0.003, 0.3526], ["Si", 0.4965, 0.7429, 0.3549], ["Si", 0.7451, 0.4988, 0.3553], ["Si", 0.125, 0.125, 0.3102], ["Si", 0.375, 0.375, 0.3102], ["Si", 0.125, 0.625, 0.3102], ["Si", 0.375, 0.875, 0.3102], ["Si", 0.625, 0.125, 0.3102], ["Si", 0.875, 0.375, 0.3102], ["Si", 0.625, 0.625, 0.3102], ["Si", 0.875, 0.875, 0.3102], ["Si", 0.0, 0.0, 0.2659], ["Si", 0.25, 0.25, 0.2659], ["Si", 0.0, 0.5, 0.2659], ["Si", 0.25, 0.75, 0.2659], ["Si", 0.5, 0.0, 0.2659], ["Si", 0.75, 0.25, 0.2659], ["Si", 0.5, 0.5, 0.2659], ["Si", 0.75, 0.75, 0.2659], ["Si", 0.125, 0.375, 0.2216], ["Si", 0.375, 0.125, 0.2216], ["Si", 0.125, 0.875, 0.2216], ["Si", 0.375, 0.625, 0.2216], ["Si", 0.625, 0.375, 0.2216], ["Si", 0.875, 0.125, 0.2216], ["Si", 0.625, 0.875, 0.2216], ["Si", 0.875, 0.625, 0.2216], ["Si", 0.0, 0.25, 0.1773], ["Si", 0.25, 0.0, 0.1773], ["Si", 0.0, 0.75, 0.1773], ["Si", 0.25, 0.5, 0.1773], ["Si", 0.5, 0.25, 0.1773], ["Si", 0.75, 0.0, 0.1773], ["Si", 0.5, 0.75, 0.1773], ["Si", 0.75, 0.5, 0.1773], ["Si", 0.125, 0.125, 0.133], ["Si", 0.375, 0.375, 0.133], ["Si", 0.125, 0.625, 0.133], ["Si", 0.375, 0.875, 0.133], ["Si", 0.625, 0.125, 0.133], ["Si", 0.875, 0.375, 0.133], ["Si", 0.625, 0.625, 0.133], ["Si", 0.875, 0.875, 0.133], ["Si", 0.0015, 0.9996, 0.089], ["Si", 0.2498, 0.2484, 0.0878], ["Si", 0.0014, 0.4989, 0.0879], ["Si", 0.2504, 0.7492, 0.0871], ["Si", 0.503, 0.9972, 0.0878], ["Si", 0.7449, 0.2552, 0.0911], ["Si", 0.4984, 0.5033, 0.0879], ["Si", 0.7486, 0.7511, 0.0867], ["Si", 0.1196, 0.3651, 0.0425], ["Si", 0.382, 0.129, 0.0443], ["Si", 0.1242, 0.8784, 0.0425], ["Si", 0.3761, 0.6226, 0.0406], ["Si", 0.6249, 0.3802, 0.045], ["Si", 0.8725, 0.1305, 0.0503], ["Si", 0.6224, 0.8705, 0.0394], ["Si", 0.8787, 0.6291, 0.0433], ["Si", 0.9583, 0.2709, 0.0012], ["Si", 0.2707, 0.9904, 0.0024], ["Si", 0.0313, 0.7239, 0.9989], ["Si", 0.2308, 0.5045, 0.0006], ["Si", 0.531, 0.2318, 0.0008], ["Si", 0.7395, 0.0253, 0.0055], ["Si", 0.4662, 0.7748, 0.9943], ["Si", 0.7665, 0.4882, 0.0025], ["O", 0.8312, 0.8469, 0.7363], ["O", 0.8891, 0.3517, 0.5625], ["O", 0.8965, 0.5909, 0.5928], ["O", 0.2275, 0.7431, 0.4921], ["Ti", 0.6164, 0.6856, 0.5315], ["O", 0.3044, 0.3518, 0.7543], ["O", 0.3429, 0.9737, 0.5322], ["O", 0.7916, 0.0094, 0.5489], ["Hf", 0.8566, 0.3643, 0.7524], ["O", 0.2795, 0.1692, 0.5802], ["O", 0.8648, 0.3824, 0.9869], ["O", 0.6457, 0.4306, 0.6208], ["O", 0.8235, 0.9924, 0.9623], ["O", 0.4597, 0.7385, 0.5371], ["Ti", 0.8177, 0.0837, 0.6872], ["Ti", 0.0984, 0.7989, 0.8979], ["O", 0.1418, 0.2227, 0.793], ["Ti", 0.3075, 0.8107, 0.5391], ["Ti", 0.7932, 0.8229, 0.6203], ["Hf", 0.6515, 0.6472, 0.9092], ["Ti", 0.5704, 0.4166, 0.5581], ["O", 0.1318, 0.9316, 0.5562], ["Ti", 0.2062, 0.0592, 0.9004], ["O", 0.0113, 0.0161, 0.4905], ["Ti", 0.959, 0.9946, 0.5477], ["O", 0.0081, 0.7534, 0.8474], ["O", 0.7869, 0.6954, 0.6635], ["O", 0.5979, 0.0177, 0.8176], ["O", 0.6392, 0.1303, 0.9924], ["O", 0.5848, 0.2569, 0.8531], ["O", 0.0282, 0.5297, 0.8939], ["O", 0.3156, 0.0423, 0.8017], ["O", 0.2889, 0.3581, 0.6586], ["Ti", 0.2168, 0.0849, 0.5366], ["O", 0.8244, 0.2389, 0.7087], ["Ti", 0.1216, 0.9635, 0.7019], ["O", 0.2196, 0.0628, 0.9591], ["O", 0.4621, 0.2106, 0.6463], ["O", 0.0048, 0.0088, 0.8065], ["Ti", 0.2989, 0.1745, 0.7652], ["O", 0.3482, 0.1377, 0.8846], ["O", 0.5837, 0.2551, 0.5518], ["Hf", 0.652, 0.1936, 0.7982], ["O", 0.8179, 0.0664, 0.8754], ["O", 0.9786, 0.1971, 0.9555], ["Hf", 0.109, 0.4016, 0.6738], ["O", 0.9697, 0.4277, 0.8082], ["O", 0.0994, 0.2336, 0.6405], ["O", 0.4771, 0.2108, 0.7675], ["O", 0.7058, 0.0551, 0.7412], ["O", 0.0407, 0.9561, 0.9092], ["O", 0.9802, 0.543, 0.4959], ["Ti", 0.6788, 0.9078, 0.7669], ["Ti", 0.9538, 0.2468, 0.6065], ["O", 0.8416, 0.1549, 0.631], ["Ti", 0.8782, 0.5056, 0.5433], ["O", 0.2458, 0.1031, 0.7137], ["O", 0.7619, 0.5693, 0.8656], ["O", 0.702, 0.5549, 0.961], ["Hf", 0.6555, 0.1075, 0.5242], ["Ti", 0.7874, 0.6785, 0.7288], ["O", 0.5932, 0.0575, 0.9094], ["O", 0.7747, 0.8781, 0.8158], ["O", 0.2227, 0.1832, 0.4877], ["O", 0.1281, 0.5792, 0.6766], ["Hf", 0.7981, 0.5124, 0.6422], ["O", 0.8449, 0.2203, 0.7994], ["O", 0.5059, 0.4408, 0.6983], ["O", 0.9487, 0.8682, 0.598], ["Ti", 0.4638, 0.3736, 0.6446], ["O", 0.5505, 0.0205, 0.484], ["Ti", 0.1688, 0.6912, 0.7174], ["O", 0.3626, 0.8812, 0.985], ["Hf", 0.4468, 0.6977, 0.7638], ["Hf", 0.9232, 0.5774, 0.8429], ["O", 0.1971, 0.9914, 0.6433], ["Ti", 0.1896, 0.5081, 0.8991], ["Ti", 0.4325, 0.9339, 0.817], ["O", 0.8692, 0.3761, 0.4544], ["O", 0.3726, 0.3616, 0.4615], ["O", 0.7414, 0.198, 0.4819], ["O", 0.0131, 0.7539, 0.9466], ["O", 0.2564, 0.4525, 0.951], ["O", 0.1583, 0.5959, 0.7665], ["O", 0.2363, 0.6743, 0.8983], ["O", 0.3828, 0.8737, 0.4503], ["O", 0.0705, 0.1601, 0.8763], ["O", 0.0943, 0.8114, 0.672], ["Ti", 0.0024, 0.1625, 0.8224], ["O", 0.4922, 0.2754, 0.9516], ["O", 0.3651, 0.7697, 0.817], ["Ti", 0.3986, 0.7431, 0.8839], ["O", 0.4931, 0.7282, 0.944], ["O", 0.8642, 0.8725, 0.4533], ["O", 0.2458, 0.8976, 0.8859], ["O", 0.6877, 0.7687, 0.5777], ["O", 0.1062, 0.8474, 0.749], ["O", 0.7077, 0.5335, 0.544], ["Ti", 0.5033, 0.1907, 0.8996], ["Ti", 0.1285, 0.855, 0.613], ["O", 0.4337, 0.4377, 0.5886], ["O", 0.6897, 0.7299, 0.482], ["O", 0.5228, 0.506, 0.502], ["O", 0.9426, 0.3983, 0.6441], ["O", 0.0425, 0.3724, 0.7317], ["O", 0.3326, 0.7152, 0.7153], ["O", 0.7204, 0.8137, 0.9019], ["O", 0.4623, 0.5269, 0.7829], ["O", 0.8083, 0.5096, 0.7109], ["O", 0.1334, 0.6164, 0.9937], ["Hf", 0.1571, 0.4225, 0.7879], ["O", 0.2281, 0.4407, 0.8476], ["Ti", 0.6843, 0.9543, 0.874], ["Ti", 0.4895, 0.3891, 0.753], ["Ti", 0.9218, 0.0681, 0.9225], ["O", 0.2464, 0.757, 0.5935], ["O", 0.5019, 0.8841, 0.7637], ["O", 0.0261, 0.1381, 0.5644], ["O", 0.637, 0.7098, 0.7489], ["Hf", 0.9507, 0.8415, 0.7902], ["O", 0.4975, 0.621, 0.8723], ["Hf", 0.2783, 0.1687, 0.6439], ["O", 0.4964, 0.8792, 0.8707], ["O", 0.8879, 0.6554, 0.7792], ["O", 0.6645, 0.361, 0.7676], ["O", 0.7463, 0.9463, 0.6537], ["O", 0.9769, 0.0355, 0.7002]]}, "definitions": "The barrier for holes is the channel's valence edge less the insulator's, and that for electrons is the insulator's conduction edge less the channel's. By our own rule, the glass's valence edge passes over one filled level for every 20 anions, which in oxides usually puts it 0.2 to 0.7 eV under the highest, and with nitrogen can put it further. Its conduction edge passes over up to as many empty levels that are spread over fewer than ten atoms.", "run_times": ["r²SCAN and HSE06 on the channel's crystal in our DFT code (8 atoms): 26 s on 16 vCPUs (Intel Xeon).", "melt, quench and vibrations of the glass with PET-MAD, 6 runs (102 atoms): 1,561 to 2,541 s each on 4 vCPUs (AMD EPYC).", "r²SCAN relaxation of the glass in our DFT code, 6 runs (102 atoms): 176 to 588 s each on 16 vCPUs (AMD EPYC).", "levels of the glass in our DFT code, once with HSE06 and twice with dielectric-dependent PBE0, 6 runs (102 atoms): 340 to 670 s each on 16 vCPUs (AMD EPYC).", "melt and quench of the insulator on the channel with PET-MAD, 10 runs (215 atoms): 969 to 2,404 s each on 16 vCPUs (AMD EPYC).", "r²SCAN relaxation of the stack in our DFT code, 10 runs (215 atoms): 167 to 380 s each on 16 vCPUs (AMD EPYC, Intel Xeon)."]}